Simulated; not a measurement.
{"formula": "Ni4CoFeS8", "space_group": "F-43m", "property": "magnetocrystalline anisotropy and orbital moments", "method": {"name": "r²SCAN with spin–orbit coupling, by second variation with a local stand-in for r²SCAN's exchange–correlation kernel in the spins' response", "program": "dft", "known_error": "We haven't tested its orbital moments against measurements."}, "notes": ["Orbital moments are means over a site's atoms, within atomic spheres, in second variation, and positive where parallel to the atom's spin.", "The finest k-mesh has 216 points, with 126 empty bands and a smearing of 0.1 eV.", "The remaining notes are on the crystal's structure and ground state.", "Without a U, r²SCAN can turn an insulating sulfide or selenide with moments into a metal, as r²SCAN did GaV₄S₈ in our tests, though most such metals had no gap in HSE06 either.", "r²SCAN can give a metal moments that are too large, or that the real one lacks, and can choose the wrong order."], "values": {"anisotropy_constant_MJ_per_m3": null, "spin_magnetisation_T": 0.13, "orbital_moments_μB": {"spins along a": {"Ni": 0.041, "Co": 0.08, "Fe": 0.039}}}, "structure": {"cell": {"a": 9.57}, "sites": [["Ni", "16e", 0.6252, 0.6252, 0.6252], ["Co", "4a", 0, 0, 0], ["Fe", "4c", 0.25, 0.25, 0.25], ["S", "16e", 0.3838, 0.3838, 0.3838], ["S", "16e", 0.8669, 0.8669, 0.8669]], "relaxed_in": "r²SCAN", "starting_structure": "a calculated one from the Alexandria database"}, "ground_state": {"method": "r²SCAN", "program": "dft", "energy_above_hull_meV_per_atom": 25, "magnetic_order": "ferrimagnetic"}, "notes_on_the_results": {"notes": ["In the calculated order, spins are parallel out to 3.38 Å, and opposed in all of the Co–Ni pairs at 3.97 Å and in all of the Fe–Ni pairs at 3.97 Å. The real crystal's pattern can be another.", "Spin–orbit coupling is added to the collinear state by second variation. In r²SCAN the spin moments within atomic spheres are Ni −0.79, Co 2.00, Fe 3.07 μB.", "The crystal and its order are cubic, so to second order in the coupling no direction is favoured. The fourth-order constant that is left isn't calculated. In a metal it is usually some hundredths of a MJ/m³, but can be much more where an atom has a large orbital moment."]}, "run_times": {"this_property": ["r²SCAN single point with force-theorem magnetic anisotropy (14 atoms, 6×6×6 k-mesh, spin-polarised): 2.7 min on 4 vCPUs (Intel Xeon)."]}}